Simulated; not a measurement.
{"formula": "Li2PuMo2O10", "space_group": "P-1", "property": "effective masses", "method": {"name": "r²SCAN without spin–orbit coupling or phonons, as the bare bands' conductivity masses, averaged over each edge's carriers at 300 K", "program": "The DFT code and BoltzTraP2 26.3.1"}, "notes": ["A carrier's mass is the harmonic mean over directions.", "The distance to the next band is the least at one k-point, among the states within 0.1 eV of the edge.", "A density-of-states mass is that of one band with both spins which would hold as many carriers.", "The moments are held in their order, which a real crystal may have lost at 300 K. Another order, even of nearly the same energy, can halve or double a heavy mass.", "Values are capped at 50 mₑ. A heavier mass is only rough, and the interpolation's noise can make it far too light.", "In reality an actinide's 5f bands are much changed by spin–orbit coupling and by correlation, which are left out, so the figures for any edge that is made of them are only a rough guide.", "Coordinates of k are in the reciprocal axes of the conventional cell.", "The remaining notes are on the crystal's structure and ground state.", "A partly filled 5f shell has several states in r²SCAN, and a calculation can end in one that is up to 0.1 eV per atom above the lowest, with another gap and another ranking of the magnetic orders.", "r²SCAN puts the filled 5f levels of plutonium too high and the empty ones too low, so the real gap may be much wider than r²SCAN's, as it was by 1.5 to 2 eV in our tests of three dioxides.", "With spin–orbit coupling a gap in r²SCAN is usually too narrow, so it needn't be nearer the real one than the gap without.", "r²SCAN can choose the wrong magnetic order, or give one to a crystal that really has none."], "caution": "Some of these results are doubtful; see the notes after them.", "structure": {"cell": {"a": 5.355, "b": 5.733, "c": 8.299, "alpha": 107.63, "beta": 100.63, "gamma": 104.58}, "sites": [["Li", "2i", 0.476, 0.2165, 0.4339], ["Pu", "1a", 0, 0, 0], ["Mo", "2i", 0.0811, 0.3446, 0.6958], ["O", "2i", 0.0133, 0.6196, 0.8227], ["O", "2i", 0.2129, 0.2045, 0.8433], ["O", "2i", 0.2214, 0.8799, 0.4555], ["O", "2i", 0.3087, 0.4423, 0.5833], ["O", "2i", 0.3016, 0.0489, 0.1533]], "relaxed_in": "r²SCAN", "starting_structure": "a guess, made by putting other elements into another crystal's structure, and relaxing or resizing it with learned potentials"}, "values": {"electron_mass_mₑ": 23, "electron_masses_by_direction_mₑ": {"at 2° from b": 10, "at 21° from c": 35, "at 8° from the normal to the bc plane": "over 50"}, "electron_density_of_states_mass_mₑ": 11, "effective_density_of_conduction_states_at_300_K_per_cm3": 9.4e+20, "conduction_bottom_at": "zone-boundary point k = (0.5, 0, −0.5)", "distance_to_the_next_conduction_band_of_its_spin_eV": 0.11, "distance_to_the_conduction_bottom_of_the_other_spin_eV": 0.31, "hole_mass_mₑ": 35, "hole_masses_by_direction_mₑ": {"at 13° from the normal to the ac plane": 18, "at 7° from c": 40, "at 9° from the normal to the bc plane": "over 50"}, "hole_density_of_states_mass_mₑ": 15, "effective_density_of_valence_states_at_300_K_per_cm3": 1.5e+21, "valence_top_at": "near k = (0.35, 0.13, −0.71)", "distance_to_the_next_valence_band_of_its_spin_eV": 0.18, "distance_to_the_valence_top_of_the_other_spin_eV": 0.59}, "ground_state": {"method": "r²SCAN", "program": "dft", "energy_above_hull_meV_per_atom": 0, "magnetic_order": "ferromagnetic", "kind_of_order_is_decided_in_this_method": false}, "notes_on_the_results": {"notes": ["Electrons, whose edge lies at the zone-boundary point k = (0.5, 0, −0.5): 10.3 mₑ at 2° from b, 34.9 at 21° from c and 220 at 8° from the normal to the bc plane, with a harmonic mean of 23.0. Their density-of-states mass, that of one band with both spins which would hold as many carriers as all their valleys do, is 11.2 mₑ. At the edge's own wavevector, the next band of its spin lies 0.15 eV higher. Among the states within 0.1 eV of the edge, that vertical distance falls to about 0.11 eV. The other spin's edge lies about 0.31 eV higher.", "The valence band comes within 0.02 eV of its top at the zone-boundary point k = (0.5, 0, −0.5) too.", "Holes, whose edge lies at a point near k = (0.35, 0.13, −0.71): 17.5 mₑ at 13° from the normal to the ac plane, 40.4 at 7° from c and 350 at 9° from the normal to the bc plane, with a harmonic mean of 35.3. Their band comes within 0.02 eV of that edge at the zone-boundary point k = (0.5, 0, −0.5), where the gap counts as direct. Their density-of-states mass, that of one band with both spins which would hold as many carriers as all their valleys do, is 15.3 mₑ. At the edge's own wavevector, the next band of its spin lies 0.35 eV lower. Among the states within 0.1 eV of the edge, that vertical distance falls to about 0.18 eV. The other spin's edge lies about 0.59 eV lower.", "The gap of these bands, 1.63 eV, is well under HSE06's, 3.44, so their edges may be other states than the real ones, or have other shapes.", "The remaining notes are on the crystal's structure and ground state.", "The ground state's moments on plutonium are the spins alone, without the orbital moments that spin–orbit coupling brings. The real moments on plutonium, and their order, may be quite different, or they may vanish.", "The magnetic order is undecided, since the lowest states are too close to rank with confidence.", "The gap depends on the order: in r²SCAN and on the same k-points, another state, with opposed spins and no net moment, has a gap that is 0.06 eV wider."], "on_the_method": {"known_error": "We have no test on magnets or on bands as narrow as its electrons' and holes', whose masses depend strongly on the functional, and whose real carriers often hop as small polarons."}}, "run_times": {"this_property": ["r²SCAN single point with band energies, 5 runs (15 atoms, 192 k-points, spin-polarised): from 47 s (bands at 2 k-points) to 2.0 min (bands at 320 k-points) on 16 vCPUs, summing to 6.9 min.", "BoltzTraP2, band interpolation and Boltzmann transport (15 atoms, 6 bands, 202 irreducible k-points): 9 s on 4 vCPUs (Intel Xeon).", "Together these used 1.8 vCPU-hours."]}}